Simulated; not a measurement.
{"formula": "MoMn2GeN", "space_group": "P4/mbm", "property": "altermagnetism and spin splitting", "method": {"name": "r²SCAN", "program": "dft", "known_error": "Its classing of a given order agreed with a second analysis for all 137 antiferromagnets in our tests, so it is as sure as the calculated order and structure."}, "notes": ["In the calculated order, spins are opposed in all of the Mn–Mn pairs at 2.79 Å and in none at 3.12 Å. The real crystal's pattern can be another.", "The remaining notes are on the crystal's structure and ground state.", "r²SCAN can give a metal moments that are too large, or that the real one lacks, and can choose the wrong order."], "values": {"is_altermagnet": false, "largest_spin_moment_within_a_sphere_μB": 2.82, "best_other_order_less_best_altermagnet_meV_per_magnetic_atom": -13}, "structure": {"cell": {"a": 5.481, "c": 4.143}, "sites": [["Mo", "2a", 0, 0, 0], ["Mn", "4h", 0.2011, 0.7011, 0.5], ["Ge", "2d", 0, 0.5, 0], ["N", "2b", 0, 0, 0.5]], "relaxed_in": "r²SCAN", "starting_structure": "a calculated one, made by putting other elements into a structure from the Materials Project or the Crystallography Open Database and relaxing it with the learned potential PET-OMat"}, "ground_state": {"method": "r²SCAN", "program": "dft", "energy_above_hull_meV_per_atom": 104, "magnetic_order": "antiferromagnetic"}, "notes_on_the_results": {"notes": ["It isn't an altermagnet, since a translation takes one spin's atoms to the other's, which makes the two spins' bands the same at every k-point. Of the orders that were searched, the best altermagnet lies 13 meV per Mn higher. That compares the best order of each sort on the structure and k-points of the search's rougher runs, and so leaves out what each gains by relaxing."]}}